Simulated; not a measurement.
{"formula": "Na3NpSn2Se6", "space_group": "C2/m", "property": "electric field gradients and quadrupole couplings", "method": {"name": "r²SCAN+rVV10", "program": "dft", "known_error": "In our tests on 74 crystals, none a known magnet or with a U, 83 quadrupole couplings lay typically 10% from the measured ones, but small ones can be far off, and in four salts with nearly degenerate d orbitals Fe's Mössbauer splittings were mostly 1.6 to 3 times too large."}, "notes": ["The gradients are for atoms at rest. Vzz is the tensor's principal value of largest size. A coupling is the size of eQVzz/h, for the isotope's tabulated quadrupole moment Q (Stone, IAEA, INDC(NDS)-0833, 2021). A site's number counts its element's sites in the structure's order.", "Spin–orbit coupling is left out, which can move the gradients at and beside Np and Sn. In our tests it moved some heavy elements' by next to nothing, and Bi's in Bi₂Se₃ by over half.", "The gradients are those of the magnetic state, whose order, uneven filling of the orbitals or slight distortion can give a site a gradient or an asymmetry that the structure's symmetry forbids. Where it makes a site's atoms differ, the largest is given. An NQR line leaves out the hyperfine field of that order, which would split it.", "The remaining notes are on the crystal's structure and ground state.", "A partly filled 5f shell has several states in r²SCAN, and a calculation can end in one that is up to 0.1 eV per atom above the lowest, with another gap and another ranking of the magnetic orders.", "The ground state's moments on neptunium are the spins alone, without the orbital moments that spin–orbit coupling brings. The real moments on neptunium, and their order, may be quite different, or they may vanish.", "r²SCAN+rVV10 can give a metal moments that are too large, or that the real one lacks, and can choose the wrong order."], "caution": "Some of these results are doubtful; see the notes after them.", "structure": {"cell": {"a": 7.248, "b": 12.543, "c": 7.198, "beta": 109.61}, "sites": [["Na", "2a", 0, 0, 0], ["Na", "4g", 0, 0.3278, 0], ["Np", "2d", 0, 0.5, 0.5], ["Sn", "4h", 0, 0.1654, 0.5], ["Se", "4i", 0.2548, 0, 0.733], ["Se", "8j", 0.2392, 0.3382, 0.733]], "relaxed_in": "r²SCAN+rVV10", "starting_structure": "a calculated one from the Alexandria database"}, "values": {"sites": {"Na1": {"Vzz_1e21_V_per_m2": -0.31, "asymmetry": 0.78, "Vzz_axis": "at 42° to its shortest bond (to Se)", "isotope": "23Na", "quadrupole_coupling_size_MHz": 0.769, "highest_NQR_line_MHz": 0.422}, "Na2": {"Vzz_1e21_V_per_m2": -0.17, "asymmetry": 0.29, "Vzz_axis": "at 23° to its shortest bond (to Se)", "isotope": "23Na", "quadrupole_coupling_size_MHz": 0.43, "highest_NQR_line_MHz": 0.218}, "Np": {"Vzz_1e21_V_per_m2": null}, "Sn": {"Vzz_1e21_V_per_m2": -0.28, "asymmetry": 0.64}, "Se1": {"Vzz_1e21_V_per_m2": -12.4, "asymmetry": 0.26}, "Se2": {"Vzz_1e21_V_per_m2": -11.7, "asymmetry": 0.3}}}, "ground_state": {"method": "r²SCAN+rVV10", "program": "dft", "energy_above_hull_meV_per_atom": 22, "magnetic_order": "antiferromagnetic"}, "notes_on_the_results": {"notes": ["In 10²¹ V/m², Vzz comes out as +6.63 (asymmetry 0.06) at Np. That isn't given as a value, since the f shell may be partly filled, and this calculation can't be relied on for which of its orbitals are filled.", "At Sn, Se1 and Se2, a coarser mesh of k-points may change the gradient by up to a quarter, or by 0.04 × 10²¹ V/m² where it is small.", "The remaining notes are on the crystal's structure and ground state.", "The ground state's Fermi level lies about 0.4 eV below a gap of about 0.3 eV, with 2 holes between them for every 24 atoms. r²SCAN puts the filled 5f levels of neptunium too high and the empty ones too low, which can close a gap."]}, "run_times": {"this_property": ["r²SCAN+rVV10 single point with electric field gradients, 2 runs (24 atoms, spin-polarised): 4.0 min (144 k-points) and 11 min (315 k-points) on 16 vCPUs (Intel Xeon)."]}}